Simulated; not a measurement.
{"formula": "La2N2S", "space_group": "C2/c", "property": "Seebeck coefficient against doping and temperature", "of": {"carriers": "holes"}, "method": {"name": "Boltzmann equation at a constant relaxation time, on HSE06's bands with spin–orbit coupling, as our own script fitted them to its levels and r²SCAN's", "program": "The DFT code and BoltzTraP2 26.3.1", "known_error": "In our tests on 16 doped crystals with gaps under 1 eV in r²SCAN, it missed 66 measured coefficients by 20 μV/K in the median, and nine in ten by under 70."}, "notes": ["BoltzTraP2 interpolated the bands from 629 k-points that symmetry leaves distinct, and misses further points near the edges by about 4 meV.", "Each mass is that of one parabolic band with as many holes and the same conductivity or Seebeck coefficient. Those are of the holes alone, and count the undoped crystal's own among them.", "While one sign of carrier conducts, the coefficient depends on how the relaxation time changes with energy, and not on its length. The second set of values has scattering in proportion to the density of states, which in doped crystals missed measurements by more, nearly always falling short, and sometimes had the wrong sign.", "The highest power factor is sought among the dopings of 10¹⁷ to 10²¹ per cm³ that give the coefficient the carriers' own sign, and leave the Fermi level within 0.5 eV of the gap.", "Doping only moves the Fermi level in the static crystal's bands, which is crude at 10²¹ per cm³. Phonon drag and polarons are left out, and whether the crystal can be so doped or so heated isn't calculated."], "caution": "Some of these results are doubtful; see the notes after them.", "structure": {"cell": {"a": 13.891, "b": 4.204, "c": 6.689, "beta": 101.44}, "sites": [["La", "8f", 0.1432, 0.2147, 0.146], ["N", "8f", 0.221, 0.366, 0.5303], ["S", "4e", 0, 0.7248, 0.25]], "relaxed_in": "r²SCAN", "starting_structure": "a calculated one from the Alexandria database"}, "values": {"net_doping_per_cm3": [1e+18, 1e+19, 1e+20, 1e+21], "seebeck_coefficient_microvolt_per_K": {"300 K": [594, 397, 209, 52], "600 K": [680, 482, 286, 111], "900 K": [707, 528, 331, 145]}, "seebeck_coefficient_with_scattering_by_density_of_states_microvolt_per_K": {"300 K": [526, 330, 152, 37], "600 K": [632, 434, 243, 100], "900 K": [672, 501, 307, 146]}, "seebeck_coefficient_by_axis_microvolt_per_K": {"best conducting": {"300 K": [597, 400, 211, 54], "600 K": [685, 487, 291, 117], "900 K": [725, 534, 338, 152]}, "second": {"300 K": [581, 384, 196, 34], "600 K": [656, 458, 261, 74], "900 K": [633, 493, 296, 105]}, "third": {"300 K": [605, 408, 222, 65], "600 K": [690, 492, 295, 97], "900 K": [577, 520, 323, 117]}}, "conductivity_over_relaxation_time_1e18_per_ohm_m_s": {"300 K": [0.046, 0.46, 4.5, 37], "600 K": [0.041, 0.41, 4.1, 35], "900 K": [0.039, 0.38, 3.8, 35]}, "conductivity_over_relaxation_time_by_axis_1e18_per_ohm_m_s": {"best conducting": {"300 K": [0.11, 1.1, 11, 91], "600 K": [0.1, 1.0, 9.9, 89], "900 K": [0.096, 0.94, 9.4, 89]}, "second": {"300 K": [0.025, 0.25, 2.4, 16], "600 K": [0.019, 0.19, 1.9, 13], "900 K": [0.016, 0.16, 1.5, 12]}, "third": {"300 K": [0.0042, 0.042, 0.42, 4.5], "600 K": [0.0042, 0.042, 0.42, 3.9], "900 K": [0.0043, 0.039, 0.39, 3.5]}}, "undoped_seebeck_coefficient_microvolt_per_K": {"600 K": -66, "900 K": -10}, "undoped_seebeck_coefficient_with_scattering_by_density_of_states_microvolt_per_K": {"600 K": -503, "900 K": -123}, "undoped_seebeck_coefficient_by_axis_microvolt_per_K": {"best conducting": {"600 K": 551, "900 K": 432}, "second": {"600 K": -676, "900 K": -528}, "third": {"600 K": -971, "900 K": -677}}, "undoped_conductivity_over_relaxation_time_1e18_per_ohm_m_s": {"600 K": 6.4e-05, "900 K": 0.0079}, "undoped_conductivity_over_relaxation_time_by_axis_1e18_per_ohm_m_s": {"best conducting": {"600 K": 0.0001, "900 K": 0.013}, "second": {"600 K": 5.9e-05, "900 K": 0.0069}, "third": {"600 K": 3e-05, "900 K": 0.0034}}, "undoped_carriers_of_each_sign_per_cm3": {"600 K": 750000000000000.0, "900 K": 1e+17}, "fermi_level_below_the_valence_band_top_eV": {"300 K": [-0.11, -0.05, 0.02, 0.15], "600 K": [-0.28, -0.16, -0.04, 0.14], "900 K": [-0.47, -0.29, -0.11, 0.12]}, "conductivity_mass_in_electron_masses": {"300 K": [0.62, 0.62, 0.62, 0.76], "600 K": [0.68, 0.68, 0.69, 0.8], "900 K": [0.74, 0.74, 0.75, 0.81]}, "seebeck_mass_in_electron_masses": {"300 K": [2.2, 2.2, 2.2, 1.7], "600 K": [2.1, 2.1, 2.1, 2.0], "900 K": [2.0, 2.0, 2.0, 1.9]}, "highest_power_factor_over_relaxation_time_1e10_W_per_m_K2_s": {"300 K": 23, "600 K": 47, "900 K": 74}, "doping_at_that_power_factor_per_cm3": {"300 K": 3e+20, "600 K": 5e+20, "900 K": 8e+20}, "seebeck_coefficient_at_that_power_factor_microvolt_per_K": {"300 K": 142, "600 K": 163, "900 K": 162}, "gap_of_these_bands_eV": 1.26}, "ground_state": {"method": "r²SCAN", "program": "dft", "energy_above_hull_meV_per_atom": 0, "magnetic_order": "none"}, "notes_on_the_results": {"notes": ["The bands are r²SCAN's, corrected by a fit to HSE06's own levels at 67 k-points. Near the edges the fit misses a point that is left out of it by about 6 meV, on average.", "The bands have a gap of 1.26 eV, against a gap of 0.82 eV in r²SCAN with spin–orbit coupling. HSE06 places f bands only roughly, so these results would be unreliable if the narrow f bands of La lay near a band edge, which this calculation doesn't tell.", "Within 0.3 eV of their top, the valence bands have maxima at a point near k = (1, 0.44, 0) (2 valleys). Here k is in the reciprocal axes of the conventional cell. Valleys with a barrier of under 15 meV between them count as one.", "The undoped crystal's own electrons and holes change the coefficient by 10 μV/K or more up to 10¹⁸ per cm³ at 900 K, and the second set's often at heavier doping and lower temperature too. Those values hang on the gap, and on giving electrons and holes the same relaxation time.", "The undoped values hang on the gap, and the coefficient above all on the assumption that electrons and holes have the same relaxation time. At 600 K they hold only for a perfect crystal, since a real one's defects can outnumber so few carriers. At 600 K the coefficient can be tens of μV/K off, since the sums count no state over 18 kT from the Fermi level. At 300 K the gap is too wide for the sums to give them.", "The values without an axis are for grains of all orientations side by side. In so low a symmetry the axes are the conductivity's principal ones, which are found anew at each doping and temperature. It can conduct under 5% as well along the third as it does at best, so the coefficient there is of little use, and a few carriers of the other sign can set it.", "The remaining notes are on the crystal's structure and ground state.", "At its size, the gap in r²SCAN is typically 20 to 40% too narrow, by our tests, and can be under half the real one."]}, "run_times": {"this_property": ["r²SCAN+SOC single point with band energies, 10 runs (10 atoms, 120 k-points): from 12 s (bands at 12 k-points) to 51 s (bands at 133 k-points) on 16 vCPUs (AMD EPYC), summing to 4.7 min.", "Gaussian-process model of a hybrid's correction to the bands, 4 runs: 1 to 2 s each on 4 vCPUs (AMD EPYC), summing to 7 s.", "HSE06+SOC single point with band energies, 3 runs (10 atoms, 30 k-points, light settings): from 75 s to 91 s (both of those: bands at 17 k-points) on 16 vCPUs (AMD EPYC), summing to 4.2 min.", "BoltzTraP2, band interpolation and Boltzmann transport (10 atoms, 6 bands, 629 irreducible k-points): 27 s on 4 vCPUs (AMD EPYC).", "BoltzTraP2, band interpolation and search for valleys (10 atoms, 6 bands, 629 irreducible k-points): 25 s on 4 vCPUs (AMD EPYC).", "Together these used 2.4 vCPU-hours."]}}